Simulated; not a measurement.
{"formula": "SrNi2O4", "space_group": "P2_1/m", "property": "electric field gradients and quadrupole couplings", "method": {"name": "r²SCAN+U (U = 2.4 eV on Ni)", "program": "our DFT code", "known_error": "In our tests on 74 crystals, none a known magnet or with a U, 83 quadrupole couplings lay typically 10% from the measured ones, but small ones can be far off, and in four salts with nearly degenerate d orbitals Fe's Mössbauer splittings were mostly 1.6 to 3 times too large."}, "notes": ["The gradients are for atoms at rest. Vzz is the tensor's principal value of largest size. A coupling is the size of eQVzz/h, for the isotope's tabulated quadrupole moment Q (Stone, IAEA, INDC(NDS)-0833, 2021). A site's number counts its element's sites in the structure's order.", "The gradients are those of the magnetic state, whose order, uneven filling of the orbitals or slight distortion can give a site a gradient or an asymmetry that the structure's symmetry forbids. Where it makes a site's atoms differ, the largest is given. An NQR line leaves out the hyperfine field of that order, which would split it.", "The remaining notes are on the crystal's structure and ground state.", "In our tests on oxides, the gap in r²SCAN with a U missed measured ones by 0.5 eV on average, and was about as often too wide as too narrow.", "r²SCAN+U can choose the wrong magnetic order, or give one to a crystal that really has none.", "With a U, an order of the d orbitals can distort a crystal far more than it really does."], "caution": "Some of these results are doubtful; see the notes after them.", "structure": {"cell": {"a": 4.979, "b": 11.416, "c": 5.923, "beta": 90.42}, "sites": [["Sr", "2e", 0.1245, 0.25, 0.2922], ["Sr", "2e", 0.5392, 0.25, 0.8], ["Ni", "2a", 0, 0, 0], ["Ni", "2c", 0, 0, 0.5], ["Ni", "4f", 0.4991, 0.0062, 0.2523], ["O", "4f", 0.1782, 0.5829, 0.2769], ["O", "4f", 0.1824, 0.5906, 0.7809], ["O", "4f", 0.3199, 0.0949, 0.0288], ["O", "4f", 0.3239, 0.0925, 0.5338]], "relaxed_in": "r²SCAN+U (U = 2.4 eV on Ni)", "starting_structure": "a guess, made by putting other elements into a known structure and scaling its cell"}, "values": {"sites": {"Sr1": {"Vzz_1e21_V_per_m2": -12.8, "asymmetry": 0.61, "isotope": "87Sr", "quadrupole_coupling_size_MHz": 94.6, "highest_NQR_line_MHz": 15.3}, "Sr2": {"Vzz_1e21_V_per_m2": -13.8, "asymmetry": 0.81, "isotope": "87Sr", "quadrupole_coupling_size_MHz": 101, "highest_NQR_line_MHz": 16.0}, "Ni1": {"Vzz_1e21_V_per_m2": -6.22, "asymmetry": 0.42, "isotope": "61Ni", "quadrupole_coupling_size_MHz": 24.3, "highest_NQR_line_MHz": 12.5}, "Ni2": {"Vzz_1e21_V_per_m2": -2.73, "asymmetry": 0.37, "isotope": "61Ni", "quadrupole_coupling_size_MHz": 10.7, "highest_NQR_line_MHz": 5.47}, "Ni3": {"Vzz_1e21_V_per_m2": -1.8, "asymmetry": 0.34, "isotope": "61Ni", "quadrupole_coupling_size_MHz": 7.07, "highest_NQR_line_MHz": 3.6}, "O1": {"Vzz_1e21_V_per_m2": -7.26, "asymmetry": 0.57, "Vzz_axis": "at 80° to its shortest bond (to Ni)", "isotope": "17O", "quadrupole_coupling_size_MHz": 4.5, "highest_NQR_line_MHz": 1.28}, "O2": {"Vzz_1e21_V_per_m2": -5.92, "asymmetry": 0.92, "Vzz_axis": "at 82° to its shortest bond (to Ni)", "isotope": "17O", "quadrupole_coupling_size_MHz": 3.67, "highest_NQR_line_MHz": 0.983}, "O3": {"Vzz_1e21_V_per_m2": -5.56, "asymmetry": 0.97, "isotope": "17O", "quadrupole_coupling_size_MHz": 3.44, "highest_NQR_line_MHz": 0.914}, "O4": {"Vzz_1e21_V_per_m2": -5.35, "asymmetry": 0.64, "Vzz_axis": "towards a neighbouring Ni", "isotope": "17O", "quadrupole_coupling_size_MHz": 3.31, "highest_NQR_line_MHz": 0.931}}}, "ground_state": {"method": "r²SCAN+U", "program": "our DFT code", "energy_above_hull_meV_per_atom": 57, "magnetic_order": "ferromagnetic", "kind_of_order_is_decided_in_this_method": false}, "notes_on_the_results": {"notes": ["By Löwdin's projections, O1's p orbital along the axis of Vzz holds 1.79 electrons, and the two across it 1.61 each on average; O2's p orbital along the axis of Vzz holds 1.77 electrons, and the two across it 1.62 each on average; O3's p orbital along the axis of Vzz holds 1.77 electrons, and the two across it 1.63 each on average. These counts move charge from anions to cations, so they compare only between sites with like neighbours, and to about 0.03 electron. In our tests an imbalance of under 0.2 electron followed the gradient poorly.", "The gradient at Ni1, Ni2 and Ni3 is less sure than the known error says. In our repeats of gradients over 0.3 × 10²¹ V/m² that passed our other checks, our DFT code's and VASP's sizes differed by over a quarter at 17 of 48 sites of Ni and 12 of 44 of Ir, against 4% of all others.", "Where the asymmetry is near 1, Vzz's sign and axis say little.", "The remaining notes are on the crystal's structure and ground state.", "The crystal's relaxation began in space group Pmmn with 28 atoms in the primitive cell, and didn't keep that symmetry.", "The magnetic order is undecided, since the lowest states are too close to rank with confidence.", "The gap depends on the order: in r²SCAN+U and on the same k-points, another state, with opposed spins and no net moment, has a gap that is 0.11 eV wider.", "The electrons with a U may settle in several states, and this is the lowest that a search found in this cell."]}, "run_times": {"this_property": ["Our DFT code, r²SCAN+U single point with electric field gradients (28 atoms, 288 k-points, spin-polarised): 2.6 min on 16 vCPUs (Intel Xeon).", "Our DFT code, r²SCAN+U single point (28 atoms, 288 k-points, spin-polarised): 3.4 min on 16 vCPUs (AMD EPYC).", "Together these used 96 vCPU-minutes."]}}